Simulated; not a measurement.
{"formula": "LiTaIrAl", "space_group": "F-43m", "property": "refractive index and optical absorption", "method": {"name": "r²SCAN by independent particles, moved to HSE06's gap, without excitons, local fields, phonons or spin–orbit coupling", "program": "dft", "known_error": "In our tests on 54 crystals with direct gaps over 1.2 eV, it missed the refractive index measured below the gap by 3% on average, while Abbe numbers were about a quarter too high, and absorption near the edge was often only half the measured."}, "notes": ["The onsets share the error of HSE06's gap. In our tests on nine compounds of Pd, Pt or Ir without moments, none an oxide, fluoride or chloride, HSE06 missed the measured gap by 0.3 eV on average, either way.", "The remaining notes are on the crystal's structure and ground state.", "In an intermetallic compound, boride, carbide or silicide of a transition metal, the gap in r²SCAN can be too wide as well as too narrow."], "caution": "Some of these results are doubtful; see the notes after them.", "structure": {"cell": {"a": 6.128}, "sites": [["Li", "4a", 0, 0, 0], ["Ta", "4c", 0.25, 0.25, 0.25], ["Ir", "4b", 0.5, 0.5, 0.5], ["Al", "4d", 0.75, 0.75, 0.75]], "relaxed_in": "r²SCAN", "starting_structure": "a calculated one from the Open Quantum Materials Database"}, "values": {"refractive_index_at_long_wavelengths": 4.09, "electronic_permittivity": 16.7, "refractive_index_at_589_nm": 6.05, "abbe_number": null, "onset_of_direct_absorption_at_1_per_μm_eV": 2.06, "onset_above_band_gap_eV": 1.0, "onset_of_direct_absorption_at_10_per_μm_eV": 2.13, "direct_absorption_at_589_nm_per_μm": 4.7, "efficiency_of_an_ideal_solar_cell_0.5_μm_thick_by_direct_absorption_percent": 8.9}, "ground_state": {"method": "r²SCAN", "program": "dft", "energy_above_hull_meV_per_atom": 0, "magnetic_order": "none"}, "notes_on_the_results": {"notes": ["Every transition is moved up by 0.46 eV, which makes the least direct gap 2.06 eV, as in HSE06. The band gap in HSE06 is 1.06 eV, and without phonons nothing is absorbed between the two.", "The transition across r²SCAN's least direct gap, at X, is allowed: its Kane energy 2|p|²/m is 2.54 eV, as a mean over polarisations. That is summed over the 2 transitions within about 0.03 eV of the lowest.", "Up to 9 eV, the mean ε₂, smoothed by 0.1 eV, has peaks of 30 at 3.0 eV and 18 at 6.4 eV.", "Light of 589 nm lies above the direct gap, so the index there is the real part of a complex one, which we haven't tested and which can change fast with the wavelength. The index rises by 0.5084 from 656 to 486 nm, for an Abbe number of 10.0, which doesn't count, since the crystal absorbs at or near those wavelengths.", "Sunlight (AM1.5G) offers 45.2 mA/cm² above the band gap of 1.06 eV, of which a film 500 nm thick on a mirror, with no reflection at its front, absorbs 13.2 by direct transitions. With only the radiative loss of a perfect absorber with that gap, a film's efficiency would be 8.9%. With so indirect a gap a real film also absorbs with a phonon's help, as silicon does, and could be far more efficient.", "Spin–orbit coupling, which is left out, narrows the least direct gap by 0.12 eV, and may move the onsets by as much."]}, "run_times": {"this_property": ["HSE06 single point with band energies (4 atoms, 6×6×6 k-mesh, bands at 1 k-point): 7 s on 16 vCPUs (Intel Xeon).", "r²SCAN single point with independent-particle optics (4 atoms, 8×8×8 k-mesh, 42 bands, k·p interpolation between the k-points): 14 s on 4 vCPUs (Intel Xeon).", "r²SCAN single point with independent-particle optics (4 atoms, 8×8×8 k-mesh, 1 k-point for the optics, 17 empty bands): 7 s on 4 vCPUs (Intel Xeon).", "Together these used 3.3 vCPU-minutes."]}}